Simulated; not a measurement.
{"formula": "RbCuZrSe2S", "space_group": "Cmcm", "property": "electric field gradients and quadrupole couplings", "method": {"name": "r²SCAN", "program": "dft", "known_error": "In our tests on 74 crystals, 83 quadrupole couplings of various elements lay typically 10% from the measured ones, and within 25% four times in five, though small ones can be far off."}, "notes": ["The gradients are for atoms at rest. Vzz is the tensor's principal value of largest size. A coupling is the size of eQVzz/h, for the isotope's tabulated quadrupole moment Q (Stone, IAEA, INDC(NDS)-0833, 2021).", "The remaining notes are on the crystal's structure and ground state.", "r²SCAN puts Cu's and Ag's filled d levels too high, so such a compound's gap is typically 0.6 to 1.1 eV too narrow, and can close."], "values": {"sites": {"Rb": {"Vzz_1e21_V_per_m2": 3.9, "asymmetry": 0.36, "isotope": "87Rb", "quadrupole_coupling_size_MHz": 12.6, "highest_NQR_line_MHz": 6.43}, "Cu": {"Vzz_1e21_V_per_m2": 2.04, "asymmetry": 0.72, "Vzz_axis": "along c", "isotope": "63Cu", "quadrupole_coupling_size_MHz": 10.9, "highest_NQR_line_MHz": 5.88}, "Zr": {"Vzz_1e21_V_per_m2": -1.57, "asymmetry": 0.76, "isotope": "91Zr", "quadrupole_coupling_size_MHz": 6.7, "highest_NQR_line_MHz": 1.84}, "Se": {"Vzz_1e21_V_per_m2": 6.1, "asymmetry": 0.34}, "S": {"Vzz_1e21_V_per_m2": 2.69, "asymmetry": 0.64, "isotope": "33S", "quadrupole_coupling_size_MHz": 4.51, "highest_NQR_line_MHz": 2.41}}}, "structure": {"cell": {"a": 3.869, "b": 15.095, "c": 9.983}, "sites": [["Rb", "4c", 0, 0.2635, 0.25], ["Cu", "4c", 0, 0.5325, 0.25], ["Zr", "4a", 0, 0, 0], ["Se", "8f", 0, 0.3783, 0.5502], ["S", "4c", 0, 0.9468, 0.25]], "relaxed_in": "r²SCAN", "starting_structure": "a calculated one from the Open Quantum Materials Database"}, "ground_state": {"method": "r²SCAN", "program": "dft", "energy_above_hull_meV_per_atom": 0, "magnetic_order": "none"}, "notes_on_the_results": {"notes": ["By Löwdin's projections, Cu's d orbitals hold 9.74 electrons, and dxy + dx²−y² − (dxz + dyz)/2 − dz² is +0.05, with z along the axis of Vzz. These counts move charge from anions to cations, so they compare only between sites with like neighbours, and to about 0.03 electron. A positive imbalance makes Vzz more positive, but uneven p orbitals, which aren't counted, often outweigh it."]}, "run_times": {"this_property": ["r²SCAN single point with electric field gradients (12 atoms, 144 k-points): 25 s on 4 vCPUs (Intel Xeon).", "r²SCAN single point (12 atoms, 144 k-points): 30 s on 4 vCPUs (Intel Xeon).", "Together these used 3.7 vCPU-minutes."]}}